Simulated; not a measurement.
{"material": "Y₂In on Ge(110)", "family": "metallic compounds on silicon and germanium", "design": {"semiconductor": "Ge", "face": "(110)", "contact": "Y2In"}, "name": "Y₂In on Ge(110)", "semiconductor": "Ge", "semiconductor_face": "(110)", "contact": "Y2In", "contact_structure": "relaxed from COD 1539401", "contact_space_group": "P6_3/mmc", "spin": "none, so any magnetic order is left out", "terminating_element": null, "segregated_element": null, "method": "Periodic cells of alternating semiconductor and contact, each with two interfaces and its own orientation of the contact, which takes the strain. The learned potential PET-MAD chose each cell's endings and arrangement. Our DFT code then relaxed all but the semiconductor's middle in r²SCAN (PAW, 480 eV). A barrier joins r²SCAN's Fermi level to the bulk's HSE06 band edges through the electrostatic potential in that middle, with spin–orbit coupling in the valence edge. It and the interface energy are means of the cell's two interfaces. The interface energy is against the bulk semiconductor and the strained contact, whose strain energy is the learned potential's, at the chemical potentials given, which are in the middle of any range that is left free, and against the pure element for any added atoms. That with no reservoir has each cell at the potentials that favour it least, of those that the two crystals allow. A relaxation has settled once its forces are under 0.12 eV/Å and the next step promises under 0.03 eV, or once they are under 0.35 eV/Å and two steps have gained under 0.03 eV.", "check_against_measurements": {"summary": "This method failed its comparison with measurements on such contacts. Against published barriers of 12 compound contacts on Si and Ge, half of them sputtered nitrides and most with one reading, it was 0.30 eV off (root mean square). The difference between two contacts was 0.36 eV off, which is worse than the 0.26 eV of predicting none, and had the right sign in only 7 of 18 pairs that differ by 0.2 eV or more. Three of the nitrides, including the worst miss, had an amorphous layer at the interface, which the calculation lacks, but it fails without them too. SiGe and interface energies are unchecked. So these values are this method's, and aren't known to be a real contact's.", "properties": {}}, "known_limit": "In the comparison with measurements, six of the seven contacts on Ge whose electron barriers were calculated under 0.35 eV measure 0.49 to 0.60 eV. So a low calculated electron barrier on Ge, or a high one for holes, is probably not a real contact's.", "notes": ["every interface is clean and at 0 K; the search lets the outer 3 to 4 Å of each crystal mix, which for a reactive metal can take up most or all of the contact, as that may be only 11 Å thick", "the search is short and can miss the lowest arrangement, and the barriers have no image lowering or band bending", "the k-mesh is shifted to leave out the zone's centre, so states at a band's very edge aren't sampled; a negative barrier means that the Fermi level lies in the band, and its size is rough", "VASP supplied the band edges' small steps from the k-mesh to the true extrema, and the spin–orbit shift"], "caution": "Some of these results are doubtful; see the notes after them.", "electron_barrier_eV": 0.56, "hole_barrier_eV": 0.09, "hse06_band_gap_eV": 0.65, "interface_energy_J_per_m2": -1.28, "interface_energy_with_no_reservoir_J_per_m2": -0.98, "values_are": "means over the cells", "cells_without_a_result": 0, "barrier_standard_error_eV": 0.1, "barrier_standard_error_is": "from the 0.14 eV by which such a contact's cells usually scatter", "chemical_potentials_against_the_elements_eV": {"Ge": 0.0, "Y": -0.38, "In": -0.76}, "cells": [{"contact_face": "(10-11)", "contact_strains_percent": [5.3, -2.5], "area_angstrom2": 91.1, "formula": "Ge104In12Y34", "electron_barrier_eV": 0.62, "hole_barrier_eV": 0.03, "interface_energy_J_per_m2": -1.32, "depth_of_the_deepest_atom_whose_bonding_differs_from_the_bulks_angstrom": 3.9, "k_mesh": [6, 2, 1], "largest_force_eV_per_angstrom": 0.088, "relaxation_settled": true, "thickest_mixed_layer_angstrom": 6.9, "contact_atoms": 46, "contact_atoms_over_3.6_angstrom_from_the_semiconductors": 8, "structure_from_the_learned_potential": {"lattice_angstrom": [[0.0, 5.676, 0.0], [-16.053, 0.0, 0.0], [2.081, 0.013, 39.379]], "species": ["In", "Ge", "In", "Y", "In", "In", "Ge", "Ge", "Ge", "Y", "Y", "Y", "Ge", "Y", "Ge", "Ge", "Y", "Ge", "Ge", "Ge", "Y", "Y", "Ge", "Y", "Ge", "Ge", "Ge", "Ge", "Ge", "Y", "Ge", "Ge", "Ge", "Ge", "Ge", "Ge", "Ge", "Ge", "Ge", "Ge", "Ge", "Ge", "Ge", "Ge", "Ge", "Ge", "Ge", "Ge", "Ge", "Ge", "Ge", "Ge", "Ge", "Ge", "Ge", "Ge", "Ge", "Ge", "Ge", "Ge", "Ge", "Ge", "Ge", "Ge", "Ge", "Ge", "Ge", "Ge", "Ge", "Ge", "Ge", "Ge", "Ge", "Ge", "Ge", "Ge", "Ge", "Ge", "Ge", "Ge", "Ge", "Ge", "Ge", "Ge", "Ge", "Ge", "Ge", "Ge", "Ge", "Ge", "Ge", "Ge", "Ge", "Ge", "Ge", "Ge", "Ge", "Ge", "Ge", "Ge", "Ge", "Ge", "Ge", "Ge", "Ge", "Ge", "Y", "Ge", "Y", "Ge", "Ge", "Y", "Y", "Ge", "Y", "Ge", "Ge", "Ge", "Y", "Y", "Ge", "Y", "Ge", "Ge", "In", "Ge", "Y", "Y", "Ge", "In", "In", "In", "Y", "Y", "Y", "Y", "Y", "Y", "In", "In", "Y", "Y", "In", "In", "Y", "Y", "Y", "Y", "Y", "Y"], "cartesian_positions_angstrom": [[-10.665, 1.73, -16.742], [-7.832, 4.67, -16.796], [-2.772, 4.59, -16.055], [-0.13, 1.442, -15.427], [-5.766, 0.826, -15.984], [-13.604, 4.489, -15.867], [-0.23, 4.218, -14.68], [-9.068, 3.215, -15.124], [-2.706, 2.844, -13.831], [-5.786, 3.538, -14.531], [-12.561, 1.573, -14.185], [-8.542, 0.438, -14.269], [-11.344, 4.319, -14.296], [-2.355, 5.721, -12.804], [-15.097, 0.138, -13.026], [-5.256, 0.577, -13.261], [-16.254, 2.92, -12.078], [-10.68, 0.209, -12.354], [-6.917, 4.537, -12.045], [-6.986, 2.01, -12.172], [-13.069, 4.726, -10.961], [-9.608, 3.162, -12.067], [-12.028, 1.913, -11.039], [-4.422, 2.857, -11.017], [-4.034, 5.659, -10.232], [-1.946, 1.458, -10.083], [-16.143, 5.462, -10.338], [-10.18, 0.877, -9.67], [-14.343, 1.823, -10.183], [-7.045, 0.55, -9.706], [-11.95, 4.425, -8.184], [-1.978, 2.849, -8.029], [-4.005, 4.314, -8.077], [-10.117, 2.786, -8.021], [-6.002, 2.822, -8.133], [0.015, 4.315, -8.054], [-8.104, 4.192, -8.043], [-14.009, 2.906, -7.988], [-14.047, 1.419, -6.02], [-10.033, 1.419, -6.02], [-6.02, 1.419, -6.02], [-2.007, 1.419, -6.02], [-12.04, 0.0, -6.02], [-8.027, 0.0, -6.02], [-4.013, 0.0, -6.02], [0.0, 0.0, -6.02], [-12.04, 4.257, -4.013], [-8.027, 4.257, -4.013], [-4.013, 4.257, -4.013], [0.0, 4.257, -4.013], [-10.033, 2.838, -4.013], [-6.02, 2.838, -4.013], [-2.007, 2.838, -4.013], [-14.047, 2.838, -4.013], [-10.033, 1.419, -2.007], [-6.02, 1.419, -2.007], [-2.007, 1.419, -2.007], [-14.047, 1.419, -2.007], [-8.027, 0.0, -2.007], [-4.013, 0.0, -2.007], [0.0, 0.0, -2.007], [-12.04, 0.0, -2.007], [-8.027, 4.257, 0.0], [-4.013, 4.257, 0.0], [0.0, 4.257, 0.0], [-12.04, 4.257, 0.0], [-6.02, 2.838, 0.0], [-2.007, 2.838, 0.0], [-14.047, 2.838, 0.0], [-10.033, 2.838, 0.0], [-6.02, 1.419, 2.007], [-2.007, 1.419, 2.007], [-14.047, 1.419, 2.007], [-10.033, 1.419, 2.007], [-4.013, 0.0, 2.007], [0.0, 0.0, 2.007], [-12.04, 0.0, 2.007], [-8.027, 0.0, 2.007], [-4.013, 4.257, 4.013], [0.0, 4.257, 4.013], [-12.04, 4.257, 4.013], [-8.027, 4.257, 4.013], [-2.007, 2.838, 4.013], [-14.047, 2.838, 4.013], [-10.033, 2.838, 4.013], [-6.02, 2.838, 4.013], [-2.007, 1.419, 6.02], [-14.047, 1.419, 6.02], [-10.033, 1.419, 6.02], [-6.02, 1.419, 6.02], [0.0, 0.0, 6.02], [-12.04, 0.0, 6.02], [-8.027, 0.0, 6.02], [-4.013, 0.0, 6.02], [-13.868, 2.821, 7.942], [-9.772, 2.803, 8.052], [-11.896, 4.241, 8.084], [-7.858, 4.335, 8.069], [-5.983, 2.62, 8.185], [-4.117, 4.329, 8.136], [-2.257, 2.524, 8.187], [-14.232, 1.156, 9.597], [-8.804, 1.456, 10.054], [-0.387, 0.258, 8.638], [0.008, 3.524, 8.845], [-12.55, -0.571, 10.346], [-6.161, 0.078, 10.168], [-11.12, 1.452, 11.089], [-9.743, 4.38, 10.692], [-3.563, 1.62, 10.241], [-7.202, 3.058, 11.268], [-2.314, 4.378, 10.543], [-15.167, -0.064, 11.908], [-15.609, 2.8, 11.261], [-12.947, 2.952, 12.718], [-1.708, 1.384, 11.92], [-12.096, 0.085, 13.095], [-4.264, -0.177, 12.422], [-8.973, 1.483, 13.26], [-4.767, 2.677, 12.906], [-8.314, 4.318, 13.378], [-0.247, 2.812, 14.056], [-6.265, 0.221, 13.981], [-2.732, 2.681, 15.627], [-14.608, 0.09, 15.099], [-11.526, 1.624, 15.024], [-11.182, 4.432, 15.602], [-2.36, 0.056, 14.527], [-13.913, 2.868, 15.818], [-4.943, 4.3, 15.688], [-9.124, 1.418, 16.409], [-0.656, 4.444, 16.813], [-16.47, 1.585, 17.631], [-7.806, 4.264, 16.371], [-13.867, 4.474, 18.224], [-5.356, 1.467, 16.978], [-11.937, 1.65, 17.955], [-3.412, 4.253, 18.185], [-10.822, 4.515, 19.343], [-2.92, 1.395, 19.669], [-8.553, 1.742, 19.349], [-0.555, 4.508, 19.983], [-14.471, 1.588, 20.198], [-6.386, 4.61, 19.475], [-13.84, 4.363, 21.681], [-5.76, 1.835, 21.314], [-11.424, 1.635, 21.442], [-3.289, 4.187, 21.402], [-8.693, 4.612, 21.879], [-1.016, 1.721, 22.172]]}, "structure_relaxed_in_r2scan": {"lattice_angstrom": [[0.0, 5.676, 0.0], [-16.053, 0.0, 0.0], [2.098, 0.078, 39.43]], "species": ["In", "Ge", "In", "Y", "In", "In", "Ge", "Ge", "Ge", "Y", "Y", "Y", "Ge", "Y", "Ge", "Ge", "Y", "Ge", "Ge", "Ge", "Y", "Y", "Ge", "Y", "Ge", "Ge", "Ge", "Ge", "Ge", "Y", "Ge", "Ge", "Ge", "Ge", "Ge", "Ge", "Ge", "Ge", "Ge", "Ge", "Ge", "Ge", "Ge", "Ge", "Ge", "Ge", "Ge", "Ge", "Ge", "Ge", "Ge", "Ge", "Ge", "Ge", "Ge", "Ge", "Ge", "Ge", "Ge", "Ge", "Ge", "Ge", "Ge", "Ge", "Ge", "Ge", "Ge", "Ge", "Ge", "Ge", "Ge", "Ge", "Ge", "Ge", "Ge", "Ge", "Ge", "Ge", "Ge", "Ge", "Ge", "Ge", "Ge", "Ge", "Ge", "Ge", "Ge", "Ge", "Ge", "Ge", "Ge", "Ge", "Ge", "Ge", "Ge", "Ge", "Ge", "Ge", "Ge", "Ge", "Ge", "Ge", "Ge", "Ge", "Ge", "Ge", "Y", "Ge", "Y", "Ge", "Ge", "Y", "Y", "Ge", "Y", "Ge", "Ge", "Ge", "Y", "Y", "Ge", "Y", "Ge", "Ge", "In", "Ge", "Y", "Y", "Ge", "In", "In", "In", "Y", "Y", "Y", "Y", "Y", "Y", "In", "In", "Y", "Y", "In", "In", "Y", "Y", "Y", "Y", "Y", "Y"], "cartesian_positions_angstrom": [[-10.629, 1.631, -16.822], [-7.834, 4.53, -16.597], [-2.699, 4.428, -16.142], [-0.2, 1.369, -15.493], [-5.888, 0.806, -15.963], [-13.524, 4.429, -15.999], [-0.057, 4.132, -14.715], [-9.379, 3.156, -15.013], [-2.7, 2.791, -13.858], [-5.731, 3.527, -14.55], [-12.564, 1.536, -14.214], [-8.626, 0.381, -14.24], [-11.511, 4.353, -14.174], [-2.376, 5.672, -12.777], [-15.08, 0.082, -13.075], [-5.241, 0.515, -13.249], [-16.281, 2.852, -12.11], [-10.691, 0.149, -12.252], [-6.935, 4.53, -12.076], [-6.991, 1.915, -12.202], [-13.108, 4.696, -10.934], [-9.593, 3.105, -12.001], [-12.048, 1.874, -11.062], [-4.507, 2.843, -10.958], [-3.984, 5.656, -10.186], [-1.954, 1.456, -10.088], [-16.222, 5.407, -10.312], [-10.063, 0.93, -9.674], [-14.355, 1.757, -10.195], [-6.992, 0.494, -9.692], [-11.949, 4.449, -8.163], [-1.986, 2.844, -8.034], [-4.012, 4.294, -8.062], [-10.139, 2.802, -8.011], [-6.015, 2.794, -8.152], [0.017, 4.298, -8.033], [-8.113, 4.178, -8.025], [-14.01, 2.898, -8.015], [-14.047, 1.419, -6.02], [-10.033, 1.419, -6.02], [-6.02, 1.419, -6.02], [-2.007, 1.419, -6.02], [-12.04, 0.0, -6.02], [-8.027, 0.0, -6.02], [-4.013, 0.0, -6.02], [0.0, 0.0, -6.02], [-12.04, 4.257, -4.013], [-8.027, 4.257, -4.013], [-4.013, 4.257, -4.013], [0.0, 4.257, -4.013], [-10.033, 2.838, -4.013], [-6.02, 2.838, -4.013], [-2.007, 2.838, -4.013], [-14.047, 2.838, -4.013], [-10.033, 1.419, -2.007], [-6.02, 1.419, -2.007], [-2.007, 1.419, -2.007], [-14.047, 1.419, -2.007], [-8.027, 0.0, -2.007], [-4.013, 0.0, -2.007], [0.0, 0.0, -2.007], [-12.04, 0.0, -2.007], [-8.027, 4.257, 0.0], [-4.013, 4.257, 0.0], [0.0, 4.257, 0.0], [-12.04, 4.257, 0.0], [-6.02, 2.838, 0.0], [-2.007, 2.838, 0.0], [-14.047, 2.838, 0.0], [-10.033, 2.838, 0.0], [-6.02, 1.419, 2.007], [-2.007, 1.419, 2.007], [-14.047, 1.419, 2.007], [-10.033, 1.419, 2.007], [-4.013, 0.0, 2.007], [0.0, 0.0, 2.007], [-12.04, 0.0, 2.007], [-8.027, 0.0, 2.007], [-4.013, 4.257, 4.013], [0.0, 4.257, 4.013], [-12.04, 4.257, 4.013], [-8.027, 4.257, 4.013], [-2.007, 2.838, 4.013], [-14.047, 2.838, 4.013], [-10.033, 2.838, 4.013], [-6.02, 2.838, 4.013], [-2.007, 1.419, 6.02], [-14.047, 1.419, 6.02], [-10.033, 1.419, 6.02], [-6.02, 1.419, 6.02], [0.0, 0.0, 6.02], [-12.04, 0.0, 6.02], [-8.027, 0.0, 6.02], [-4.013, 0.0, 6.02], [-13.886, 2.813, 7.952], [-9.722, 2.84, 8.024], [-11.902, 4.23, 8.07], [-7.803, 4.374, 8.095], [-5.97, 2.589, 8.199], [-4.15, 4.359, 8.13], [-2.354, 2.549, 8.19], [-14.233, 1.096, 9.557], [-8.781, 1.489, 10.008], [-0.405, 0.246, 8.648], [-0.058, 3.462, 8.846], [-12.583, -0.627, 10.336], [-6.131, 0.083, 10.195], [-11.168, 1.433, 11.007], [-9.783, 4.396, 10.678], [-3.53, 1.6, 10.202], [-7.243, 3.098, 11.273], [-2.392, 4.44, 10.543], [-15.182, -0.07, 11.877], [-15.675, 2.765, 11.263], [-12.967, 2.957, 12.647], [-1.734, 1.402, 11.961], [-12.04, 0.083, 13.059], [-4.397, -0.405, 12.69], [-9.066, 1.541, 13.161], [-4.846, 2.435, 12.812], [-8.494, 4.364, 13.446], [-0.194, 2.809, 14.066], [-6.567, 0.319, 14.105], [-2.533, 2.531, 15.866], [-14.592, 0.018, 15.106], [-11.547, 1.635, 14.948], [-11.083, 4.418, 15.556], [-2.2, 0.039, 14.493], [-13.862, 2.801, 15.772], [-4.839, 4.268, 15.385], [-9.126, 1.334, 16.349], [-0.65, 4.374, 16.88], [-16.164, 1.544, 17.716], [-7.715, 4.202, 16.338], [-13.827, 4.391, 18.202], [-5.374, 1.449, 16.87], [-11.954, 1.553, 17.891], [-3.511, 4.388, 18.063], [-10.778, 4.427, 19.3], [-2.828, 1.502, 19.602], [-8.554, 1.664, 19.271], [-0.594, 4.462, 20.0], [-14.412, 1.537, 20.31], [-6.451, 4.611, 19.295], [-13.802, 4.356, 21.663], [-5.707, 1.649, 21.163], [-11.397, 1.6, 21.388], [-3.426, 4.208, 21.405], [-8.566, 4.573, 21.748], [-1.12, 1.643, 22.217]]}}, {"contact_face": "(10-10)", "contact_strains_percent": [5.3, -1.3], "area_angstrom2": 113.9, "formula": "Ge130In18Y46", "electron_barrier_eV": 0.5, "hole_barrier_eV": 0.15, "interface_energy_J_per_m2": -1.24, "depth_of_the_deepest_atom_whose_bonding_differs_from_the_bulks_angstrom": 3.8, "k_mesh": [6, 2, 1], "largest_force_eV_per_angstrom": 0.063, "relaxation_settled": true, "thickest_mixed_layer_angstrom": 3.9, "contact_atoms": 64, "contact_atoms_over_3.6_angstrom_from_the_semiconductors": 22, "structure_from_the_learned_potential": {"lattice_angstrom": [[0.0, 5.676, 0.0], [-20.067, 0.0, 0.0], [-5.345, -1.293, 41.154]], "species": ["In", "In", "In", "Y", "Y", "Y", "In", "In", "In", "Y", "Y", "Y", "Ge", "Ge", "Ge", "Ge", "Ge", "Ge", "Ge", "Y", "Y", "Y", "Ge", "Y", "Ge", "Y", "Ge", "Ge", "Y", "Y", "Y", "Ge", "Ge", "Ge", "Ge", "Ge", "Ge", "Ge", "Ge", "Ge", "Ge", "Ge", "Ge", "Ge", "Ge", "Ge", "Ge", "Ge", "Ge", "Ge", "Ge", "Ge", "Ge", "Ge", "Ge", "Ge", "Ge", "Ge", "Ge", "Ge", "Ge", "Ge", "Ge", "Ge", "Ge", "Ge", "Ge", "Ge", "Ge", "Ge", "Ge", "Ge", "Ge", "Ge", "Ge", "Ge", "Ge", "Ge", "Ge", "Ge", "Ge", "Ge", "Ge", "Ge", "Ge", "Ge", "Ge", "Ge", "Ge", "Ge", "Ge", "Ge", "Ge", "Ge", "Ge", "Ge", "Ge", "Ge", "Ge", "Ge", "Ge", "Ge", "Ge", "Ge", "Ge", "Ge", "Ge", "Ge", "Ge", "Ge", "Ge", "Ge", "Ge", "Ge", "Ge", "Ge", "Ge", "Ge", "Ge", "Ge", "Ge", "Ge", "Ge", "Ge", "Ge", "Ge", "Ge", "Ge", "Ge", "Ge", "Ge", "Ge", "Ge", "Ge", "Ge", "Ge", "Ge", "Ge", "Ge", "Ge", "Y", "Y", "Y", "Y", "Ge", "Ge", "Ge", "Ge", "Y", "Y", "Y", "Y", "Ge", "Ge", "Ge", "Ge", "Ge", "Ge", "Y", "Y", "Y", "In", "In", "In", "Y", "Y", "Y", "In", "In", "In", "Y", "Y", "Y", "Y", "Y", "Y", "Y", "Y", "Y", "In", "In", "In", "In", "In", "In", "Y", "Y", "Y", "Y", "Y", "Y", "Y", "Y", "Y"], "cartesian_positions_angstrom": [[-9.128, 5.412, -16.836], [-15.676, 5.452, -16.796], [-2.118, 0.241, -16.507], [-5.801, 0.209, -16.332], [-19.045, 0.102, -16.421], [-12.409, 5.412, -16.341], [-12.16, 2.562, -15.768], [-18.284, 2.96, -15.399], [-6.153, 3.01, -14.895], [-1.295, 3.118, -14.785], [-9.215, 2.311, -14.754], [-15.076, 2.413, -14.596], [-3.839, 4.564, -14.474], [-8.071, 5.122, -14.46], [-3.802, 1.5, -14.448], [-14.592, 5.285, -13.926], [-19.524, 1.202, -13.705], [-12.326, 4.084, -13.592], [-12.421, 1.143, -13.425], [-17.396, 5.059, -13.192], [-6.003, 0.26, -12.68], [-1.87, 0.192, -12.59], [-17.261, 2.232, -12.528], [-9.98, 5.363, -12.313], [-6.889, 3.16, -11.963], [-3.925, 3.054, -11.87], [-9.332, 2.559, -11.889], [-14.888, 3.756, -11.745], [-19.798, 2.976, -11.258], [-12.166, 2.93, -10.884], [-14.842, 0.853, -10.874], [-3.95, 5.63, -10.282], [-19.984, 5.708, -10.216], [-17.045, 4.562, -10.324], [-7.852, 5.503, -10.146], [-2.027, 1.556, -10.017], [-11.99, 0.034, -10.112], [-5.985, 1.514, -10.007], [-17.73, 1.362, -10.019], [-9.813, 1.302, -9.753], [-14.079, 2.621, -8.275], [-3.993, 4.353, -8.102], [0.042, 4.332, -8.073], [-18.019, 2.838, -7.994], [-1.988, 2.908, -7.996], [-7.949, 4.26, -8.031], [-15.97, 4.212, -8.051], [-12.133, 4.274, -8.046], [-5.951, 2.856, -7.983], [-10.027, 2.929, -7.954], [-14.047, 1.419, -6.02], [-10.033, 1.419, -6.02], [-6.02, 1.419, -6.02], [-2.007, 1.419, -6.02], [-18.06, 1.419, -6.02], [-12.04, 0.0, -6.02], [-8.027, 0.0, -6.02], [-4.013, 0.0, -6.02], [0.0, 0.0, -6.02], [-16.053, 0.0, -6.02], [-12.04, 4.257, -4.013], [-8.027, 4.257, -4.013], [-4.013, 4.257, -4.013], [0.0, 4.257, -4.013], [-16.053, 4.257, -4.013], [-10.033, 2.838, -4.013], [-6.02, 2.838, -4.013], [-2.007, 2.838, -4.013], [-18.06, 2.838, -4.013], [-14.047, 2.838, -4.013], [-10.033, 1.419, -2.007], [-6.02, 1.419, -2.007], [-2.007, 1.419, -2.007], [-18.06, 1.419, -2.007], [-14.047, 1.419, -2.007], [-8.027, 0.0, -2.007], [-4.013, 0.0, -2.007], [0.0, 0.0, -2.007], [-16.053, 0.0, -2.007], [-12.04, 0.0, -2.007], [-8.027, 4.257, 0.0], [-4.013, 4.257, 0.0], [0.0, 4.257, 0.0], [-16.053, 4.257, 0.0], [-12.04, 4.257, 0.0], [-6.02, 2.838, 0.0], [-2.007, 2.838, 0.0], [-18.06, 2.838, 0.0], [-14.047, 2.838, 0.0], [-10.033, 2.838, 0.0], [-6.02, 1.419, 2.007], [-2.007, 1.419, 2.007], [-18.06, 1.419, 2.007], [-14.047, 1.419, 2.007], [-10.033, 1.419, 2.007], [-4.013, 0.0, 2.007], [0.0, 0.0, 2.007], [-16.053, 0.0, 2.007], [-12.04, 0.0, 2.007], [-8.027, 0.0, 2.007], [-4.013, 4.257, 4.013], [0.0, 4.257, 4.013], [-16.053, 4.257, 4.013], [-12.04, 4.257, 4.013], [-8.027, 4.257, 4.013], [-2.007, 2.838, 4.013], [-18.06, 2.838, 4.013], [-14.047, 2.838, 4.013], [-10.033, 2.838, 4.013], [-6.02, 2.838, 4.013], [-2.007, 1.419, 6.02], [-18.06, 1.419, 6.02], [-14.047, 1.419, 6.02], [-10.033, 1.419, 6.02], [-6.02, 1.419, 6.02], [0.0, 0.0, 6.02], [-16.053, 0.0, 6.02], [-12.04, 0.0, 6.02], [-8.027, 0.0, 6.02], [-4.013, 0.0, 6.02], [-8.051, 4.248, 7.962], [-16.055, 4.23, 8.027], [-3.934, 4.211, 8.008], [-10.093, 2.84, 8.015], [-12.086, 4.297, 8.06], [-0.024, 4.272, 8.076], [-18.088, 2.817, 8.06], [-14.051, 2.788, 8.064], [-5.97, 2.809, 8.086], [-1.965, 2.736, 8.142], [-8.173, 0.015, 9.99], [-5.904, 1.141, 10.054], [-16.049, 5.563, 10.152], [-3.868, 5.52, 10.086], [-18.11, 1.407, 10.113], [-10.143, 1.51, 10.116], [-14.1, 1.524, 10.224], [-12.129, 5.585, 10.258], [-0.026, 5.611, 10.201], [-2.003, 1.636, 10.464], [-7.69, 3.024, 10.756], [-11.909, 2.946, 11.928], [-16.367, 2.958, 11.825], [-2.173, 4.286, 12.133], [-5.348, 4.328, 12.123], [-19.189, 4.236, 12.4], [-17.115, 0.06, 12.653], [-11.05, 5.669, 12.788], [-4.422, 1.521, 12.698], [-8.031, 0.089, 12.918], [-14.104, 0.06, 13.035], [-19.871, 1.475, 12.986], [-7.214, 2.802, 13.643], [-14.114, 2.9, 13.921], [-11.756, 1.624, 14.565], [-16.48, 1.635, 14.489], [-2.323, 0.236, 14.618], [-2.347, 2.776, 14.678], [-4.858, 4.346, 14.971], [-17.006, 4.392, 15.257], [-11.042, 4.362, 15.359], [-0.054, 4.338, 15.218], [-7.884, 4.442, 15.722], [-14.047, 4.4, 16.088], [-7.371, 1.576, 16.482], [-14.112, 1.517, 16.74], [-0.616, 1.493, 16.722], [-4.175, 1.516, 16.722], [-10.774, 1.514, 17.302], [-17.43, 1.53, 17.073], [-15.81, 4.302, 18.635], [-9.158, 4.333, 18.433], [-2.507, 4.341, 17.597], [-19.109, 4.316, 18.321], [-12.38, 4.291, 18.725], [-5.834, 4.387, 18.565], [-17.508, 1.436, 20.006], [-10.514, 1.475, 20.358], [-3.87, 1.548, 19.803], [-0.696, 1.383, 19.841], [-14.058, 1.462, 20.001], [-7.304, 1.569, 19.806], [-17.624, 4.254, 21.495], [-10.897, 4.316, 21.702], [-4.25, 4.402, 21.481], [-0.998, 4.211, 21.219], [-14.187, 4.299, 21.456], [-7.694, 4.436, 21.583], [-15.869, 1.351, 22.877], [-9.123, 1.726, 23.888], [-2.392, 1.388, 23.023], [-19.286, 1.35, 22.822], [-12.587, 1.608, 23.092], [-5.769, 1.612, 22.748]]}, "structure_relaxed_in_r2scan": {"lattice_angstrom": [[0.0, 5.676, 0.0], [-20.067, 0.0, 0.0], [-5.362, -1.195, 41.189]], "species": ["In", "In", "In", "Y", "Y", "Y", "In", "In", "In", "Y", "Y", "Y", "Ge", "Ge", "Ge", "Ge", "Ge", "Ge", "Ge", "Y", "Y", "Y", "Ge", "Y", "Ge", "Y", "Ge", "Ge", "Y", "Y", "Y", "Ge", "Ge", "Ge", "Ge", "Ge", "Ge", "Ge", "Ge", "Ge", "Ge", "Ge", "Ge", "Ge", "Ge", "Ge", "Ge", "Ge", "Ge", "Ge", "Ge", "Ge", "Ge", "Ge", "Ge", "Ge", "Ge", "Ge", "Ge", "Ge", "Ge", "Ge", "Ge", "Ge", "Ge", "Ge", "Ge", "Ge", "Ge", "Ge", "Ge", "Ge", "Ge", "Ge", "Ge", "Ge", "Ge", "Ge", "Ge", "Ge", "Ge", "Ge", "Ge", "Ge", "Ge", "Ge", "Ge", "Ge", "Ge", "Ge", "Ge", "Ge", "Ge", "Ge", "Ge", "Ge", "Ge", "Ge", "Ge", "Ge", "Ge", "Ge", "Ge", "Ge", "Ge", "Ge", "Ge", "Ge", "Ge", "Ge", "Ge", "Ge", "Ge", "Ge", "Ge", "Ge", "Ge", "Ge", "Ge", "Ge", "Ge", "Ge", "Ge", "Ge", "Ge", "Ge", "Ge", "Ge", "Ge", "Ge", "Ge", "Ge", "Ge", "Ge", "Ge", "Ge", "Ge", "Ge", "Ge", "Ge", "Y", "Y", "Y", "Y", "Ge", "Ge", "Ge", "Ge", "Y", "Y", "Y", "Y", "Ge", "Ge", "Ge", "Ge", "Ge", "Ge", "Y", "Y", "Y", "In", "In", "In", "Y", "Y", "Y", "In", "In", "In", "Y", "Y", "Y", "Y", "Y", "Y", "Y", "Y", "Y", "In", "In", "In", "In", "In", "In", "Y", "Y", "Y", "Y", "Y", "Y", "Y", "Y", "Y"], "cartesian_positions_angstrom": [[-9.131, 5.386, -16.801], [-15.685, 5.355, -16.794], [-2.206, 0.178, -16.503], [-5.793, 0.115, -16.34], [-19.086, -0.065, -16.52], [-12.459, 5.332, -16.362], [-12.125, 2.475, -15.722], [-18.3, 2.759, -15.392], [-6.16, 2.92, -14.854], [-1.284, 3.062, -14.761], [-9.167, 2.334, -14.667], [-15.092, 2.328, -14.578], [-3.862, 4.413, -14.425], [-8.068, 5.118, -14.415], [-3.807, 1.487, -14.407], [-14.574, 5.22, -13.811], [-19.634, 0.992, -13.757], [-12.351, 4.004, -13.553], [-12.438, 1.085, -13.402], [-17.342, 5.033, -13.397], [-5.961, 0.141, -12.672], [-1.932, 0.1, -12.519], [-17.339, 2.176, -12.591], [-10.043, 5.362, -12.282], [-6.869, 3.028, -11.841], [-3.9, 2.998, -11.761], [-9.337, 2.572, -11.841], [-14.986, 3.656, -11.712], [-19.875, 2.95, -11.354], [-12.193, 2.905, -10.827], [-14.892, 0.745, -10.731], [-3.952, 5.616, -10.207], [-20.005, 5.671, -10.202], [-17.182, 4.457, -10.386], [-7.886, 5.422, -10.175], [-2.013, 1.508, -9.978], [-12.008, 0.003, -10.059], [-6.051, 1.443, -9.97], [-17.75, 1.383, -10.023], [-9.828, 1.276, -9.744], [-14.093, 2.595, -8.261], [-4.0, 4.311, -8.065], [0.065, 4.323, -8.064], [-17.99, 2.845, -7.986], [-1.973, 2.907, -7.993], [-7.968, 4.249, -8.03], [-15.954, 4.249, -8.078], [-12.142, 4.24, -8.011], [-5.975, 2.844, -7.981], [-10.033, 2.918, -7.954], [-14.047, 1.419, -6.02], [-10.033, 1.419, -6.02], [-6.02, 1.419, -6.02], [-2.007, 1.419, -6.02], [-18.06, 1.419, -6.02], [-12.04, 0.0, -6.02], [-8.027, 0.0, -6.02], [-4.013, 0.0, -6.02], [0.0, 0.0, -6.02], [-16.053, 0.0, -6.02], [-12.04, 4.257, -4.013], [-8.027, 4.257, -4.013], [-4.013, 4.257, -4.013], [0.0, 4.257, -4.013], [-16.053, 4.257, -4.013], [-10.033, 2.838, -4.013], [-6.02, 2.838, -4.013], [-2.007, 2.838, -4.013], [-18.06, 2.838, -4.013], [-14.047, 2.838, -4.013], [-10.033, 1.419, -2.007], [-6.02, 1.419, -2.007], [-2.007, 1.419, -2.007], [-18.06, 1.419, -2.007], [-14.047, 1.419, -2.007], [-8.027, 0.0, -2.007], [-4.013, 0.0, -2.007], [0.0, 0.0, -2.007], [-16.053, 0.0, -2.007], [-12.04, 0.0, -2.007], [-8.027, 4.257, 0.0], [-4.013, 4.257, 0.0], [0.0, 4.257, 0.0], [-16.053, 4.257, 0.0], [-12.04, 4.257, 0.0], [-6.02, 2.838, 0.0], [-2.007, 2.838, 0.0], [-18.06, 2.838, 0.0], [-14.047, 2.838, 0.0], [-10.033, 2.838, 0.0], [-6.02, 1.419, 2.007], [-2.007, 1.419, 2.007], [-18.06, 1.419, 2.007], [-14.047, 1.419, 2.007], [-10.033, 1.419, 2.007], [-4.013, 0.0, 2.007], [0.0, 0.0, 2.007], [-16.053, 0.0, 2.007], [-12.04, 0.0, 2.007], [-8.027, 0.0, 2.007], [-4.013, 4.257, 4.013], [0.0, 4.257, 4.013], [-16.053, 4.257, 4.013], [-12.04, 4.257, 4.013], [-8.027, 4.257, 4.013], [-2.007, 2.838, 4.013], [-18.06, 2.838, 4.013], [-14.047, 2.838, 4.013], [-10.033, 2.838, 4.013], [-6.02, 2.838, 4.013], [-2.007, 1.419, 6.02], [-18.06, 1.419, 6.02], [-14.047, 1.419, 6.02], [-10.033, 1.419, 6.02], [-6.02, 1.419, 6.02], [0.0, 0.0, 6.02], [-16.053, 0.0, 6.02], [-12.04, 0.0, 6.02], [-8.027, 0.0, 6.02], [-4.013, 0.0, 6.02], [-8.064, 4.24, 7.977], [-16.033, 4.244, 8.013], [-3.944, 4.222, 8.031], [-10.097, 2.824, 8.02], [-12.082, 4.287, 8.024], [-0.003, 4.264, 8.047], [-18.063, 2.828, 8.046], [-14.044, 2.796, 8.038], [-5.98, 2.81, 8.081], [-1.954, 2.767, 8.117], [-8.161, 0.025, 9.991], [-5.915, 1.19, 10.047], [-15.965, 5.527, 10.149], [-3.888, 5.555, 10.108], [-18.05, 1.409, 10.074], [-10.179, 1.435, 10.094], [-14.052, 1.527, 10.174], [-12.178, 5.486, 10.219], [0.043, 5.65, 10.124], [-1.988, 1.644, 10.405], [-7.759, 3.036, 10.739], [-11.895, 2.9, 11.968], [-16.413, 2.941, 11.802], [-2.152, 4.309, 12.096], [-5.441, 4.319, 12.169], [-19.223, 4.356, 12.252], [-17.139, 0.071, 12.657], [-11.155, 5.714, 12.882], [-4.452, 1.528, 12.686], [-8.114, 0.099, 12.933], [-14.162, 0.082, 12.9], [-19.843, 1.554, 13.115], [-7.199, 2.799, 13.662], [-14.18, 2.846, 13.996], [-11.779, 1.619, 14.661], [-16.763, 1.67, 14.507], [-2.349, 0.214, 14.638], [-2.338, 2.876, 14.681], [-4.915, 4.354, 14.977], [-17.1, 4.45, 15.274], [-11.082, 4.391, 15.411], [-0.129, 4.39, 15.407], [-7.926, 4.437, 15.753], [-14.133, 4.463, 16.069], [-7.446, 1.578, 16.534], [-14.225, 1.58, 16.866], [-0.708, 1.536, 16.837], [-4.185, 1.516, 16.706], [-10.855, 1.566, 17.34], [-17.505, 1.615, 17.142], [-15.883, 4.372, 18.696], [-9.231, 4.372, 18.498], [-2.569, 4.367, 17.7], [-19.184, 4.378, 18.405], [-12.434, 4.34, 18.754], [-5.936, 4.393, 18.57], [-17.555, 1.506, 20.061], [-10.608, 1.506, 20.376], [-3.984, 1.552, 19.796], [-0.792, 1.4, 19.998], [-14.132, 1.513, 20.106], [-7.372, 1.542, 19.823], [-17.657, 4.321, 21.522], [-10.924, 4.331, 21.669], [-4.336, 4.391, 21.455], [-1.042, 4.226, 21.291], [-14.208, 4.349, 21.524], [-7.693, 4.392, 21.63], [-15.88, 1.428, 22.938], [-9.152, 1.742, 23.88], [-2.412, 1.426, 23.052], [-19.338, 1.36, 22.912], [-12.624, 1.615, 23.158], [-5.79, 1.564, 22.759]]}}], "notes_on_the_results": {"notes": ["in all of its cells the two crystals have mixed, so the interface isn't abrupt: the barrier there is that of the mixed layer found, and not of the contact's own crystal and face, and the interface energy includes the heat of that reaction, as far as this thin cell and short search let it go", "the search could add or remove atoms at the chemical potentials given, as if from a reservoir, and the interface energy includes what that gained; had the two crystals been their only source, with pure elements left over, the same cells would give −0.98 J/m², or less if those elements reacted in turn"]}, "run_times": ["structure search with the learned potential PET-MAD, 2 runs (150 to 194 atoms): 753 to 800 s each on 16 vCPUs (AMD EPYC).", "r²SCAN relaxation in our DFT code (150 atoms): 249 s on 16 vCPUs (AMD EPYC).", "r²SCAN single point in our DFT code (150 atoms): 493 s on 60 vCPUs (AMD EPYC).", "r²SCAN relaxation in our DFT code (194 atoms): 903 s on 60 vCPUs (AMD EPYC).", "r²SCAN single point in our DFT code (194 atoms): 202 s on 60 vCPUs (AMD EPYC)."]}